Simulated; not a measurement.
{"formula": "Ca2Zn4Ga3Al", "space_group": "P-4m2", "property": "relaxed structure and formation energy", "method": {"name": "r²SCAN", "program": "dft", "known_error": "On alloys and other crystals with few anions or none in our tests, it missed measured formation enthalpies by 0.05 eV per atom and volumes by 1.5% on average. Its competing phases and elements may have used any of our builds. Put on one zero, their energies agreed within 0.13 meV per atom in nine of ten, but about one magnetic run in fifty ended in another state."}, "notes": ["A learned potential took the relaxation's first steps, and DFT finished it. No distortion of lower symmetry was looked for, except any that an order of spins or orbitals brings, so the crystal may be unstable against one.", "The hull is built from a list of measured and predicted phases of these elements, in the same method. Most of those were relaxed by a learned potential and then loosely by DFT, which in a few left the potential's cell as it was.", "The states at the Fermi level are averaged over about 0.1 eV.", "A label such as Zn1 counts that element's sites, in the structure's order.", "The formation energy is relative to fcc Ca, hcp Zn, α-Ga and fcc Al.", "Our list of phases has no other structure of this formula, so none was compared."], "structure": {"cell": {"a": 4.127, "c": 11.018}, "sites": [["Ca", "2g", 0, 0.5, 0.2455], ["Zn", "1a", 0, 0, 0], ["Zn", "1b", 0.5, 0.5, 0], ["Zn", "2g", 0, 0.5, 0.6406], ["Ga", "1c", 0.5, 0.5, 0.5], ["Ga", "2g", 0, 0.5, 0.8641], ["Al", "1d", 0, 0, 0.5]], "relaxed_in": "r²SCAN", "before_relaxation": {"source": "a calculated one from the Alexandria database", "space_group": "P-4m2", "cell": {"a": 4.174, "c": 11.14}, "sites": [["Ca", "2g", 0, 0.5, 0.2452], ["Zn", "1a", 0, 0, 0], ["Zn", "1b", 0.5, 0.5, 0], ["Zn", "2g", 0, 0.5, 0.6411], ["Ga", "1c", 0.5, 0.5, 0.5], ["Ga", "2g", 0, 0.5, 0.8642], ["Al", "1d", 0, 0, 0.5]]}}, "values": {"formation_energy_eV_per_atom": -0.384, "energy_above_hull_meV_per_atom": 15, "cohesive_energy_eV_per_atom": 2.6, "band_gap_eV": 0.0, "states_at_fermi_level_per_eV_per_atom": 0.33, "unenhanced_sommerfeld_coefficient_mJ_per_K2_per_mol_of_atoms": 0.79, "density_g_per_cm3": 5.11, "volume_Å3_per_atom": 18.76, "magnetic_order": "none", "dimensions_of_bonding": 3, "is_polar": false, "nearest_neighbours_Å": {"Zn–Ga": 2.46, "Zn–Al": 2.58, "Ca–Ga": 3.16}, "neighbours": {"Ca": "6 Ga (4 at 3.16 and 2 at 3.48 Å), 8 Zn (4 at 3.18 and 4 at 3.40 Å) and 2 Al at 3.48 Å", "Zn1 and Zn2": "4 Ga at 2.55 Å, 4 Zn at 2.92 Å and 4 Ca at 3.40 Å [distorted cuboctahedron]", "Zn3": "3 Ga (1 at 2.46 and 2 at 2.58 Å), 2 Al at 2.58 Å and 4 Ca at 3.18 Å", "Ga1": "4 Zn at 2.58 Å, 4 Al at 2.92 Å and 4 Ca at 3.48 Å [distorted cuboctahedron]", "Ga2": "5 Zn (1 at 2.46 and 4 at 2.55 Å) and 4 Ca at 3.16 Å", "Al": "4 Zn at 2.58 Å, 4 Ga at 2.92 Å and 4 Ca at 3.48 Å [distorted cuboctahedron]"}, "lowest_mixture_of_other_formulas": [{"formula": "Ca4Zn51", "space_group": "R-3", "share_of_atoms": 0.344, "formation_energy_eV_per_atom": -0.196, "structure_is_from": "the Materials Project"}, {"formula": "CaGa2", "space_group": "P6_3/mmc", "share_of_atoms": 0.328, "formation_energy_eV_per_atom": -0.601, "structure_is_from": "the Materials Project"}, {"formula": "CaZnGaAl2", "space_group": "I4mm", "share_of_atoms": 0.25, "formation_energy_eV_per_atom": -0.411, "structure_is_from": "OQMD"}, {"formula": "CaZn2Ga2", "space_group": "I4/mmm", "share_of_atoms": 0.078, "formation_energy_eV_per_atom": -0.409, "structure_is_from": "Alexandria"}], "energy_above_that_mixture_meV_per_atom": 15}, "notes_on_the_results": {"notes": ["No lower state came from starting with parallel spins."]}, "run_times": {"relaxation_and_ground_state": ["The learned potential PET-MAD, first guess at the structure, which DFT may not use (10 atoms): 11 s on 4 vCPUs (AMD EPYC).", "r²SCAN single point, 5 runs (10 atoms): from 14 s (196 k-points, light settings) to 25 s (432 k-points) on 4 vCPUs (AMD EPYC), summing to 86 s.", "r²SCAN relaxation (10 atoms, 196 k-points, 4 steps): 22 s on 4 vCPUs (AMD EPYC).", "r²SCAN single point with band energies (10 atoms, 256 k-points, bands at 115 k-points): 12 s on 16 vCPUs (AMD EPYC).", "Together these used 11 vCPU-minutes."]}}